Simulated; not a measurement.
{"formula": "KSb2F7", "space_group": "P2_1/c", "property": "orbital make-up of the electronic states", "method": {"name": "r²SCAN+rVV10, with Löwdin's projections of the states", "program": "our DFT code", "known_error": "In our tests on 61 crystals, our DFT code and VASP agreed within 0.05 eV on a centre and 1 point on a share nine times in ten, but another choice of orbitals often changes a share by 10 to 60% of itself, and typically moves a centre by 0.1 eV, or by 0.3 for an early metal's d and 0.7 for a metal's p."}, "notes": ["Our DFT code projects the states on free atoms' orbitals, made orthogonal by Löwdin's method, and our own script averages over energy, so counts and shares are approximate.", "A shell's centre is the mean energy of the middle 80% of its filled states, over all its element's atoms, and its marks are the means around their 10% and 90% points. Its count includes its share of the bonds, so a formally empty shell has one too.", "What a shell has below the lowest energy that is counted, as in the 2s bands of N, O and F, is left out, so its count can be short.", "Energies are from the valence-band top, and states are counted down to −12 eV, or −17 for K 3p and Sb 5s. A shell may have gaps between its marks, so its centre is a mean and needn't be a level. Weight in a distant band can pull a mark far out, and the centre too.", "The shares of the highest filled and the lowest empty state are means over any states that are degenerate with them. Those within 0.3 eV can differ, since a flatter band nearby can outweigh that state.", "The rest of the states lies in shells that aren't named, such as most elements' outer s, or in no orbital, as between the atoms. Most metals' empty p shells aren't projected on, so their neighbours' counts and shares take in part of that weight.", "These states are calculated without spin–orbit coupling, which would split Sb 5p.", "The remaining notes are on the crystal's structure and ground state.", "The gap of a halide in r²SCAN+rVV10 is typically 25 to 35% too narrow, by our tests."], "structure": {"cell": {"a": 10.189, "b": 7.578, "c": 8.396, "beta": 101.26}, "sites": [["K", "4e", 0.0724, 0.1623, 0.3299], ["Sb", "4e", 0.253, 0.6828, 0.485], ["Sb", "4e", 0.4047, 0.1736, 0.657], ["F", "4e", 0.0928, 0.6629, 0.9573], ["F", "4e", 0.1251, 0.5087, 0.3756], ["F", "4e", 0.1997, 0.6139, 0.6867], ["F", "4e", 0.2146, 0.2091, 0.6333], ["F", "4e", 0.3446, 0.5834, 0.1887], ["F", "4e", 0.3778, 0.0986, 0.429], ["F", "4e", 0.385, 0.0796, 0.0453]], "relaxed_in": "r²SCAN+rVV10", "starting_structure": "a measured one from the Crystallography Open Database"}, "values": {"filled_shells": {"K 3p": {"electrons_per_atom": 6.0, "centre_eV": -10.51, "lower_mark_eV": -10.6, "upper_mark_eV": -10.5}, "Sb 5s": {"electrons_per_atom": 1.6, "centre_eV": -5.12, "lower_mark_eV": -8.5, "upper_mark_eV": -0.3}, "Sb 5p": {"electrons_per_atom": 1.2, "centre_eV": -3.69, "lower_mark_eV": -5.3, "upper_mark_eV": -0.5}, "F 2p": {"electrons_per_atom": 5.6, "centre_eV": -3.34, "lower_mark_eV": -5.5, "upper_mark_eV": -2.1}}, "shares_within_0.3_eV_of_the_valence_band_top_percent": {"F 2p": 47, "Sb 5s": 35, "Sb 5p": 17, "the rest": 2}, "shares_within_0.3_eV_of_the_conduction_band_bottom_percent": {"Sb 5p": 73, "F 2p": 15, "Sb 5s": 2, "the rest": 10}, "shares_of_the_highest_filled_state_percent": {"F 2p": 46, "Sb 5s": 37, "Sb 5p": 14, "the rest": 2}, "shares_of_the_lowest_empty_state_percent": {"Sb 5p": 72, "F 2p": 16, "Sb 5s": 2, "the rest": 10}}, "ground_state": {"method": "r²SCAN+rVV10", "program": "our DFT code", "energy_above_hull_meV_per_atom": 0, "magnetic_order": "none"}, "notes_on_the_results": {"notes": ["The highest energy at which K 3p holds most of the states is −10.40 eV, and the next band begins 1.75 eV above that.", "The remaining notes are on the crystal's structure and ground state.", "Its volume ends 6% smaller than in the measured structure from which it began. The calculation leaves out thermal and zero-point expansion."]}, "run_times": {"this_property": ["Our DFT code, r²SCAN+rVV10 single point with density of states (40 atoms, 36 k-points, 336-point k-mesh for the density of states): 1.9 min on 16 vCPUs (AMD EPYC)."]}}